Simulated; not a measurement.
{"formula": "B4C", "space_group": "Cm", "property": "sound speeds, the Debye temperature, and rough estimates of the thermal conductivity", "method": {"name": "Christoffel's equation for sound, starting from the crystal as relaxed in vdW-DF2", "program": "VASP 6.6.1", "run_in": "vdW-DF2", "by_quantity": ["Debye temperature, longitudinal speed of sound, transverse speed of sound: vdW-DF2, from the elastic constants"], "in_general": "The elastic constants, from strained cells in the ground state's own method, give the speeds and the Debye temperature. Cahill's model gives the conductivity of a glass, and Slack's formula a rough one for the crystal, with no scattering calculated and the anharmonicity guessed from Poisson's ratio. In our test on 51 measured crystals, with r²SCAN's elastic constants, Slack's was typically off by a factor of 2.6, either way. The ground state's own program gives the stresses. Our own scripts fit the elastic constants to them, and apply the published formulas.", "caveats": ["Real boron carbide has mostly B₁₁C icosahedra and C–B–C chains, and is rhombohedral because the C takes different places in different icosahedra. In this ordered monoclinic model it always takes the same."]}, "values": {"longitudinal_sound_speed_of_a_polycrystal_in_km/s": 14.21, "shear_sound_speed_of_a_polycrystal_in_km/s": 9.11, "Debye_mean_of_the_sound_speeds_in_km/s": 9.98, "highest_sound_speed_in_any_direction_in_km/s": 14.97, "lowest_sound_speed_in_any_direction_in_km/s": 8.26, "acoustic_impedance_of_a_polycrystal_in_MRayl": 35.2, "Debye_temperature_from_the_elastic_constants_in_K": 1525, "least_lattice_thermal_conductivity_at_300_K_by_Cahill's_model_in_W/(m_K)": 1.85, "lattice_thermal_conductivity_at_300_K_by_Slack's_formula_in_W/(m_K)": 113.2}, "structure": {"cell": {"a": 8.813, "b": 5.645, "c": 5.098, "beta": 118.94}, "sites": [["B", "2a", 0, 0, 0], ["B", "2a", 0.186, 0, 0.6551], ["B", "2a", 0.3842, 0, 0.6306], ["B", "2a", 0.6945, 0, 0.8109], ["B", "4b", 0.0251, 0.1623, 0.3228], ["B", "4b", 0.1329, 0.2562, 0.1199], ["B", "4b", 0.2517, 0.2535, 0.5131], ["B", "4b", 0.3581, 0.1613, 0.3059], ["C", "2a", 0.1967, 0, 0.9928], ["C", "2a", 0.5748, 0, 0.9246], ["C", "2a", 0.8156, 0, 0.7013]], "relaxed_in": "vdW-DF2", "starting_structure": "a calculated one from the Materials Project"}, "notes_on_the_results": {"notes": ["Sound, from the elastic constants by VASP's vdW-DF2: in a polycrystal 14.21 km/s lengthwise and 9.11 in shear, from a bulk modulus of 226 GPa, a shear modulus of 206 GPa and a density of 2.48 g/cm³. Its acoustic impedance is 35.2 MRayl.", "The three waves' speeds in km/s are 14.22, 8.90 and 8.67 along a; 14.71, 9.66 and 8.26 along b; 13.91, 9.84 and 8.61 along c. Over all directions they range from 8.26 to 14.97.", "Debye temperature: 1525 K, from a mean speed of 9.98 km/s, which is over the single crystal's directions and weights the slowest waves most.", "Cahill's model gives 1.85 W/(m K) at 300 K for the conductivity that its lattice would have as a glass, which is roughly the least that it could have.", "Slack's formula gives 110 W/(m K) at 300 K, for 15 atoms in the primitive cell and a Grüneisen parameter of 1.12, which is only guessed from Poisson's ratio, 0.15. No scattering of phonons was calculated."]}, "run_times": {"this_calculation": ["The learned potential PET-OMat, finite-difference Hessian to precondition DFT's relaxation, 9 runs (15 atoms): 9 to 15 s each on 4 vCPUs (AMD EPYC), summing to 1.9 min.", "VASP, vdW-DF2 relaxation in a fixed cell for the elastic constants, 9 runs (15 atoms, 150 k-points): from 68 s (3 steps) to 3.2 min (5 steps) on 32 vCPUs, summing to 18 min.", "Together these used 9.8 vCPU-hours."]}}